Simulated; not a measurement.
{"formula": "InAs", "crystal": "InAs", "space_group": "F-43m", "property": "how much a point defect lowers the lattice thermal conductivity", "of": {"defect": "P on In's site", "site": "4a (0, 0, 0)", "charge": 2, "unpaired_electrons": 0, "guest's_distance_from_that_site_in_r²SCAN_Å": 0.0, "masses_amu": {"P": 31.0, "In": 114.8}, "1e20_per_cm3_as_percent_of_the_atoms": 0.29}, "series": ["Defects on In's site in InAs, at a charge of +2, as scatterers of heat", "P on In's site in InAs, at each charge, as a scatterer of heat", "P on In's site in different crystals, at a charge of +2, as a scatterer of heat"], "method": {"programs": "VASP 6.6.1 for the forces, phono3py 4.13 for three-phonon scattering and the Boltzmann equation, FourPhonon 1.3 for four-phonon scattering, and our own scripts for the sum over the three lowest branches, isotope scattering (by Tamura's formula), relaxations, force constants and T-matrix", "steps": ["The defect's spin and starting structure were taken from a separate search of ours in VASP, among several structures.", "It was relaxed in r²SCAN in supercells of 64 and 216 sites, and from r²SCAN's structure in HSE06 and in PBEsol in 64, each at that method's own lattice constants, in a uniform background charge. Since one k-point can distort a defect in the small supercell, r²SCAN relaxed it there with 4 symmetric ones, and the force that one alone then leaves was taken out of the other two methods' relaxations. Its distances and stretching constants are given for the large supercell in r²SCAN, and for the small one in the other two.", "In each of those, force constants were calculated for the guest and its first neighbours, and for any far-moved or spin-bearing atoms and their neighbours, by moves of ±0.02 Å, with symmetry used for equivalent atoms. In r²SCAN's small supercell that was done for the nearest 17 atoms, out to about the second neighbours, and every method takes the outer ones' part from there. HSE06 and PBEsol take the change from the small supercell to the large one from r²SCAN. Further out, to about 12 Å, the change in the force constants comes from the defect's strain and the pure crystal's third-order constants.", "Each phonon's rate of scattering is the T-matrix's, which holds to all orders for one defect in an endless crystal (after Mingo and others, 2010). It's averaged over the defect's orientations, multiplied by the concentration, and added to the phonon's other rates. A rate that is given for a frequency is a weighted mean over the phonons within about 12% of it, each scaled to it as the fourth power (or within about 20% and as the square, for the pure crystal's). So near a sharp resonance it can be far from the rate at that very frequency. Mass and bonds interfere, so their separate parts don't add up to the whole. A resonance here is a frequency at which one scattering channel's phase shift rises through an odd multiple of π/2, where that channel scatters as strongly as it can. It may be sharp or very broad, and is counted only if the shift goes on by at least 0.1π before it falls back. The shifts are found with the crystal's spectrum smoothed over about 0.2% of its highest frequency, so a resonance that needs a sharper feature of that spectrum, such as a flat band's edge, isn't counted. In 200 tests on coarser grids of frequencies and wavevectors, 96% gave the same result within 3%. In the others the lowest resonance moved by up to 60%, or was found on only one grid.", "The pure crystal was relaxed in each method, at 0 K and with no thermal expansion. HSE06's was relaxed in r²SCAN with the hybrid's change in the forces and stress added, as found in a supercell of 64 atoms.", "Its harmonic force constants come from moving each atom by ±0.02 Å, in r²SCAN in a supercell of 216 atoms. HSE06's and PBEsol's are those, plus the method's own difference from r²SCAN in 64 atoms. Each supercell has one k-point, away from Γ, and a cutoff of 420 eV. The host's In has its d shell in the PAW core. The dipoles' long-range part has VASP's Born charges in PBEsol, and the electronic permittivity in HSE06 from our DFT code. It's multiplied by 1.01 in HSE06 and 0.86 in PBEsol, as fitted to their distant force constants.", "Its third- and fourth-order constants were fitted to the forces in small, randomly shaken supercells, in r²SCAN and in PBEsol. HSE06 has no fit of its own. It takes r²SCAN's, with the third order multiplied by 1.03, the ratio of the two methods' cubic forces in one shaken supercell.", "The conductivity is the lattice's alone, with three-phonon, four-phonon and natural isotope scattering, and is a mean over directions unless one is named. Relaxation times were summed over a mesh of 29,791 wavevectors, except in the three lowest branches, which our own script summed over 6,000 distinct ones that crowd towards Γ. There the three- and four-phonon rates are interpolated, with the three-phonon ones near Γ calculated on meshes two and four times as fine. For longer waves than were calculated, both are taken to fall as the square of the frequency. What the full solution of the Boltzmann equation adds to the relaxation times' result was taken from a mesh of 9,261 wavevectors, and the tunnelling between branches was added."], "known_error": "This method missed our pass mark against measurements at 300 K. For 11 impurities that give few free carriers, r²SCAN's added thermal resistivity is typically off by a factor of 1.6, either way, where the mark was 1.5. The worst three are off by 2.5 to 3, and the conductivity itself typically by 22%. Of 21 pairs of their samples that differ clearly, 15 are in the right order. A twelfth impurity gave no result. It's much worse for dopants that give free carriers. For five in Si, 3C-SiC and GaN, the measured added resistivity is typically four times r²SCAN's, and can be far more, probably because the carriers' own scattering is left out. So these values aren't those of a crystal with that many free carriers. The change in the force constants is cut off beyond the nearest atoms, in every method alike. Against r²SCAN's own forces for a frozen sound wave, on ten dopants, that put the bonds' part of the scattering off by about 10% in the middle of the acoustic band, and by a typical factor of 1.5 (2.7 at worst) at the lowest frequencies tested, either way. Against published calculations of 12 defects, r²SCAN's added resistivity is within 40% for nine. For three shallow dopants it's about two to four times smaller than theirs, which we haven't explained."}, "results": {"r²SCAN": {"mean_conductivity_at_300_K_without_free_carriers_W_per_m_K": {"pure": 25.3, "1e17 per cm³": 25.3, "1e18 per cm³": 25.1, "1e19 per cm³": 23.6, "1e20 per cm³": 17.3, "1e21 per cm³": 9.09}, "defects_per_cm3_that_lower_it_by": {"a tenth": 1.6e+19, "half": 3.4e+20}, "with_1e20_defects_per_cm3": {"fall_at_300_K_percent": 31, "added_thermal_resistivity_at_300_K_m_K_per_kW": 18, "conductivity_at_300_K_with_part_of_the_scattering_W_per_m_K": {"the change of mass alone": 20.8, "the change of the bonds alone": 18.4}, "other_conductivities_W_per_m_K": {"at 200 K": {"pure": 42.9, "with_defects": 25.4}, "at 400 K": {"pure": 17.5, "with_defects": 13.1}, "at 600 K": {"pure": 10.3, "with_defects": 8.53}, "with boundaries that limit free paths to 20 nm, at 300 K": {"pure": 3.37, "with_defects": 2.65}, "with boundaries that limit free paths to 100 nm, at 300 K": {"pure": 7.73, "with_defects": 5.32}, "with boundaries that limit free paths to 1000 nm, at 300 K": {"pure": 16.4, "with_defects": 10.6}}, "below_which_half_of_the_heat_is_carried_by_relaxation_times_at_300_K": {"frequency_THz": {"pure": 1.1}, "free_path_nm": {"pure": 420}}, "mean_scattering_rates_of_phonons_at_300_K_per_ns": {"0.5 THz": {"by_the_defects": 0.05, "by_their_mass_alone": 0.032, "by_their_bonds_alone": 0.016, "in_the_pure_crystal": 2.8}, "1 THz": {"by_the_defects": 1.7, "by_their_mass_alone": 0.69, "by_their_bonds_alone": 1.1, "in_the_pure_crystal": 5.0}, "1.5 THz": {"by_the_defects": 45, "by_their_mass_alone": 7.3, "by_their_bonds_alone": 44, "in_the_pure_crystal": 29}, "2 THz": {"by_the_defects": 80, "by_their_mass_alone": 36, "by_their_bonds_alone": 73, "in_the_pure_crystal": 100}}}, "lowest_resonance": {"frequency_THz": 2.5}, "the_guest's_neighbours": [{"to": "4 As", "distance_Å": 2.39, "stretching_constant_eV_per_Å2": 4.0}], "In's_neighbours_in_the_pure_crystal": [{"to": "4 As", "distance_Å": 2.65, "stretching_constant_eV_per_Å2": 5.2}], "principal_stiffnesses_against_moving_that_atom_alone_eV_per_Å2": {"P": [9.6, 9.6, 9.6], "In in the pure crystal": [8.2, 8.2, 8.2]}}, "HSE06": {"mean_conductivity_at_300_K_without_free_carriers_W_per_m_K": {"pure": 28.4, "1e17 per cm³": 28.4, "1e18 per cm³": 28.2, "1e19 per cm³": 26.6, "1e20 per cm³": 19.4, "1e21 per cm³": 9.87}, "defects_per_cm3_that_lower_it_by": {"a tenth": 1.7e+19, "half": 3.2e+20}, "with_1e20_defects_per_cm3": {"fall_at_300_K_percent": 32, "added_thermal_resistivity_at_300_K_m_K_per_kW": 16, "conductivity_at_300_K_with_part_of_the_scattering_W_per_m_K": {"the change of mass alone": 23.4, "the change of the bonds alone": 20.8}, "other_conductivities_W_per_m_K": {"at 200 K": {"pure": 47.7, "with_defects": 28.4}, "at 400 K": {"pure": 19.9, "with_defects": 14.8}, "at 600 K": {"pure": 11.9, "with_defects": 9.72}, "with boundaries that limit free paths to 20 nm, at 300 K": {"pure": 3.5, "with_defects": 2.75}, "with boundaries that limit free paths to 100 nm, at 300 K": {"pure": 8.21, "with_defects": 5.65}, "with boundaries that limit free paths to 1000 nm, at 300 K": {"pure": 18.0, "with_defects": 11.6}}, "below_which_half_of_the_heat_is_carried_by_relaxation_times_at_300_K": {"frequency_THz": {"pure": 1.1}, "free_path_nm": {"pure": 470}}, "mean_scattering_rates_of_phonons_at_300_K_per_ns": {"0.5 THz": {"by_the_defects": 0.046, "by_their_mass_alone": 0.029, "by_their_bonds_alone": 0.016, "in_the_pure_crystal": 2.5}, "1 THz": {"by_the_defects": 1.2, "by_their_mass_alone": 0.58, "by_their_bonds_alone": 0.69, "in_the_pure_crystal": 4.1}, "1.5 THz": {"by_the_defects": 31, "by_their_mass_alone": 5.6, "by_their_bonds_alone": 29, "in_the_pure_crystal": 23}, "2 THz": {"by_the_defects": 73, "by_their_mass_alone": 36, "by_their_bonds_alone": 71, "in_the_pure_crystal": 88}}}, "lowest_resonance": {"frequency_THz": 2.6}, "the_guest's_neighbours": [{"to": "4 As", "distance_Å": 2.4, "stretching_constant_eV_per_Å2": 4.5}], "In's_neighbours_in_the_pure_crystal": [{"to": "4 As", "distance_Å": 2.65, "stretching_constant_eV_per_Å2": 5.3}], "principal_stiffnesses_against_moving_that_atom_alone_eV_per_Å2": {"P": [10.8, 10.8, 10.8], "In in the pure crystal": [8.4, 8.4, 8.4]}}, "PBEsol": {"mean_conductivity_at_300_K_without_free_carriers_W_per_m_K": {"pure": 21.6, "1e17 per cm³": 21.5, "1e18 per cm³": 21.4, "1e19 per cm³": 20.1, "1e20 per cm³": 14.9, "1e21 per cm³": 8.22}, "defects_per_cm3_that_lower_it_by": {"a tenth": 1.6e+19, "half": 3.9e+20}, "with_1e20_defects_per_cm3": {"fall_at_300_K_percent": 31, "added_thermal_resistivity_at_300_K_m_K_per_kW": 21, "conductivity_at_300_K_with_part_of_the_scattering_W_per_m_K": {"the change of mass alone": 17.8, "the change of the bonds alone": 15.6}, "other_conductivities_W_per_m_K": {"at 200 K": {"pure": 37.1, "with_defects": 22.3}, "at 400 K": {"pure": 14.6, "with_defects": 11.0}, "at 600 K": {"pure": 8.51, "with_defects": 7.09}, "with boundaries that limit free paths to 20 nm, at 300 K": {"pure": 3.21, "with_defects": 2.5}, "with boundaries that limit free paths to 100 nm, at 300 K": {"pure": 7.06, "with_defects": 4.82}, "with boundaries that limit free paths to 1000 nm, at 300 K": {"pure": 14.2, "with_defects": 9.19}}, "below_which_half_of_the_heat_is_carried_by_relaxation_times_at_300_K": {"frequency_THz": {"pure": 1.0}, "free_path_nm": {"pure": 360}}, "mean_scattering_rates_of_phonons_at_300_K_per_ns": {"0.5 THz": {"by_the_defects": 0.057, "by_their_mass_alone": 0.039, "by_their_bonds_alone": 0.015, "in_the_pure_crystal": 3.2}, "1 THz": {"by_the_defects": 3.0, "by_their_mass_alone": 0.91, "by_their_bonds_alone": 2.3, "in_the_pure_crystal": 7.5}, "1.5 THz": {"by_the_defects": 63, "by_their_mass_alone": 13, "by_their_bonds_alone": 63, "in_the_pure_crystal": 40}, "2 THz": {"by_the_defects": 81, "by_their_mass_alone": 33, "by_their_bonds_alone": 74, "in_the_pure_crystal": 110}}}, "lowest_resonance": {"frequency_THz": 1.4}, "the_guest's_neighbours": [{"to": "4 As", "distance_Å": 2.4, "stretching_constant_eV_per_Å2": 4.1}], "In's_neighbours_in_the_pure_crystal": [{"to": "4 As", "distance_Å": 2.65, "stretching_constant_eV_per_Å2": 5.2}], "principal_stiffnesses_against_moving_that_atom_alone_eV_per_Å2": {"P": [9.5, 9.5, 9.5], "In in the pure crystal": [7.9, 7.9, 7.9]}}}, "agreement": "At 300 K, 1e20 of these defects per cm³ lower the mean conductivity by 31% in r²SCAN, 32% in HSE06 and 31% in PBEsol. So the methods roughly agree on the added resistivity, whose largest value is 1.27 times the smallest. Beside that of the In that it replaces, the guest's mean stiffness is 18% higher in r²SCAN, 29% higher in HSE06 and 20% higher in PBEsol. In every method the change of the bonds alone scatters more than that of mass. The lowest resonance is at 2.5 THz in r²SCAN, 2.6 THz in HSE06 and 1.4 THz in PBEsol.", "structure": {"host": {"cell_in_Å": {"r²SCAN": {"a": 6.131}, "HSE06": {"a": 6.109}, "PBEsol": {"a": 6.123}}, "sites_in_r²SCAN": [["In", "4a", 0.0, 0.0, 0.0], ["As", "4c", 0.25, 0.25, 0.25]], "starting_structure": "a measured one from the Crystallography Open Database"}, "the_guest's_place_in_r²SCAN_as_fractions_of_the_cell": [0.0, 0.0, 0.0], "nearby_atoms_in_r²SCAN_in_Å_from_the_guest_with_x_along_a_and_y_in_the_plane_of_a_and_b": [["P", 0.0, 0.0, 0.0], ["As", 1.38, 1.38, 1.38], ["As", -1.38, -1.38, 1.38], ["As", -1.38, 1.38, -1.38], ["As", 1.38, -1.38, -1.38], ["In", -3.04, -0.07, -3.04], ["In", 3.04, -0.07, 3.04], ["In", 3.04, -3.04, 0.07], ["In", -0.07, -3.04, -3.04], ["In", -3.04, 3.04, 0.07], ["In", -0.07, 3.04, 3.04], ["In", 3.04, 3.04, -0.07], ["In", -3.04, -3.04, -0.07], ["In", 0.07, 3.04, -3.04], ["In", 0.07, -3.04, 3.04], ["In", 3.04, 0.07, -3.04], ["In", -3.04, 0.07, 3.04]]}, "notes": {"on all the methods": ["These values are for this defect alone, spread at random, with no clusters or precipitates. The higher concentrations may be far more than the crystal can dissolve.", "A charged defect comes with free carriers or with other defects that balance its charge, and their own scattering is left out, as is any heat that carriers conduct. For a shallow dopant, the free carriers can scatter more than the dopant does.", "The charge's pull on the ions is included only within the supercell. In 16 tests in r²SCAN, carrying it on to 11 Å by Coulomb's law typically raised the added resistivity by about 10% (from −4 to +21%), so it's probably a little low here, unless other charges screen that pull. The rates at the lowest frequencies typically rose by half, and at most nearly threefold, while some others fell. In 56 more tests it moved the lowest resonance by over 10% in about a tenth, and at most by a factor of two.", "Spin–orbit coupling is left out.", "In r²SCAN, the added resistivity at 1e20 per cm³ changes by 1.7% without the finest mesh of wavevectors, by relaxation times, and by 8.5% if the second neighbours' own force constants come from the strain alone.", "The pure crystal's band gap closes, or nearly so, at Γ in r²SCAN and PBEsol. The supercells' k-points avoid Γ, and have a gap.", "The pure crystal's own force constants and scattering rates were calculated once beforehand, in 125 core-hours, which the runs below leave out.", "VASP prints its BRMIX warning once in a charged cell's first, rough run, since that starts from neutral atoms' density. That one is harmless."]}, "run_times": ["r²SCAN relaxation in VASP, 6 runs (64 to 216 atoms): 386 to 1,605 s each on 32 vCPUs (AMD EPYC, Intel Xeon).", "r²SCAN relaxation in VASP (64 atoms): 62 s on 16 vCPUs (Intel Xeon).", "r²SCAN force constants in VASP (64 atoms): 942 s on 16 vCPUs (Intel Xeon).", "the change in the force constants, and the supercell's stability, 4 runs: 1 to 2 s each on 4 vCPUs (AMD EPYC, Intel Xeon).", "r²SCAN force constants in VASP, 2 runs (216 atoms): 1,665 to 2,706 s each on 32 vCPUs (AMD EPYC, Intel Xeon).", "the T-matrix, and the Boltzmann equation in phono3py, 3 runs: 386 to 422 s each on 16 vCPUs (AMD EPYC).", "the scattering's phase shifts, for any resonances, 3 runs: 104 to 126 s each on 16 vCPUs (AMD EPYC).", "HSE06 relaxation in VASP (64 atoms): 563 s on 16 vCPUs (AMD EPYC).", "HSE06 force constants in VASP (64 atoms): 1,498 s on 16 vCPUs (AMD EPYC).", "PBEsol relaxation in VASP, 2 runs (64 atoms): 306 s each on 16 vCPUs (AMD EPYC).", "PBEsol force constants in VASP (64 atoms): 256 s on 16 vCPUs (AMD EPYC)."]}